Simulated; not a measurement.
{"formula": "SrCoAsO6", "space_group": "P312", "property": "band gap", "method": {"name": "HSE06, without phonons or spin–orbit coupling", "program": "dft", "known_error": "In our tests on 44 magnetic insulators of 3d metals, HSE06 missed the measured gap, mostly an edge of absorption, by 0.7 eV on average, and was usually too wide."}, "notes": ["Whether the gap is direct is judged in the zone of the magnetic cell, which is twice as large as the crystal's primitive cell and folds its bands.", "The remaining notes are on the crystal's structure and ground state.", "r²SCAN+U can choose the wrong magnetic order, or give one to a crystal that really has none."], "structure": {"cell": {"a": 4.875, "c": 5.413}, "sites": [["Sr", "1a", 0, 0, 0], ["Co", "1d", "1/3", "2/3", 0.5], ["As", "1f", "2/3", "1/3", 0.5], ["O", "6l", 0.3896, 0.0032, 0.3073]], "relaxed_in": "r²SCAN+U (U = 2.3 eV on Co)", "starting_structure": "a calculated one from the Alexandria database"}, "values": {"band_gap_eV": 2.11, "gap_type": "indirect", "least_direct_gap_eV": 2.24, "sizes_of_the_largest_moments_within_atomic_spheres_μB": {"Co": 1.65}}, "ground_state": {"method": "r²SCAN+U", "program": "dft", "energy_above_hull_meV_per_atom": 136, "band_gap_eV": 0.98, "magnetic_order": "antiferromagnetic"}, "run_times": {"this_property": ["HSE06 single point with band energies (18 atoms, 45 k-points, bands at 9 k-points, spin-polarised): 1.8 min on 16 vCPUs (AMD EPYC)."]}}